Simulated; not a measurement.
{"formula": "MoHC2O3Cl6", "space_group": "P-1", "property": "magnetic ground state among collinear orders", "method": {"name": "r²SCAN+U+rVV10 (U = 2.7 eV on Mo)", "program": "dft", "known_error": "On oxides and halides with a U in our tests, it told rightly whether a magnet has a net moment or is an antiferromagnet in 158 of 184, missed measured ordered moments by 0.3 μB on average, and gave an order to 10 of 11 that really have none. Its competing phases and elements may have used any of our builds. Put on one zero, their energies agreed within 0.13 meV per atom in nine of ten, but about one magnetic run in fifty ended in another state."}, "notes": ["The moments are spins alone, and a site's is that within a sphere whose radius is about 0.4 of its atom's shortest bond. That holds only a third to three quarters of a 4d or 5d ion's spin.", "A label such as O3 counts that element's sites, in the structure's order.", "A U can give moments to a compound with one d electron that really has none, as it does the metal SrVO₃, and VO₂, whose ions really pair."], "caution": "Some of these results are doubtful; see the notes after them.", "structure": {"cell": {"a": 5.87, "b": 7.497, "c": 12.053, "alpha": 81.36, "beta": 89.04, "gamma": 74.44}, "sites": [["Mo", "2i", 0.1671, 0.3151, 0.4212], ["H", "2i", 0.0407, 0.7153, 0.8122], ["C", "2i", 0.1655, 0.4614, 0.8029], ["C", "2i", 0.2903, 0.2683, 0.8693], ["O", "2i", 0.1109, 0.4726, 0.7043], ["O", "2i", 0.1183, 0.5976, 0.862], ["O", "2i", 0.3494, 0.1799, 0.521], ["Cl", "2i", 0.0332, 0.0914, 0.3425], ["Cl", "2i", 0.0524, 0.1621, 0.8997], ["Cl", "2i", 0.1948, 0.6203, 0.4662], ["Cl", "2i", 0.4145, 0.3481, 0.2718], ["Cl", "2i", 0.4262, 0.284, 0.9951], ["Cl", "2i", 0.4978, 0.1411, 0.7836]], "relaxed_in": "r²SCAN+U+rVV10 (U = 2.7 eV on Mo)", "starting_structure": "a measured one from the Crystallography Open Database"}, "values": {"magnetic_order": "ferromagnetic", "kind_of_order_is_decided_in_this_method": false, "net_moment_μB_per_formula_unit": 1.0, "magnetisation_T": 0.046, "site_moments_μB": {"Mo": 0.4, "O3": -0.11, "Cl4": 0.03}, "list_of_orders": [{"order": "spins opposed in none of the Mo–Mo pairs at 3.70 Å, all at 5.37 Å, all at 5.65 Å and none at 10.19 Å", "energy_meV_per_magnetic_atom": -0.1}, {"order": "spins opposed in none of the Mo–Mo pairs at 3.70 Å, all at 5.37 Å, all at 5.65 Å and all at 10.19 Å", "energy_meV_per_magnetic_atom": -0.1}, {"order": "spins opposed in none of the Mo–Mo pairs at 3.70 Å, none at 5.37 Å, none at 5.65 Å and all at 10.19 Å", "energy_meV_per_magnetic_atom": 0.0}, {"order": "parallel spins", "energy_meV_per_magnetic_atom": 0}, {"order": "spins opposed in all of the Mo–Mo pairs at 3.70 Å, all at 5.37 Å, all at 5.65 Å and all at 10.19 Å", "energy_meV_per_magnetic_atom": 5.8}]}, "ground_state": {"method": "r²SCAN+U+rVV10", "program": "dft", "energy_above_hull_meV_per_atom": 143}, "notes_on_the_results": {"notes": ["By their coarse meshes of k-points, the list's energies can be several meV off.", "The magnetic order is undecided, since the lowest states are too close to rank with confidence. One of them has opposed spins and no net moment, and the values are for another.", "No state is clearly lower than this one, of those found from 18 collinear starts. The list's distances and energies, per Mo, are from rougher runs with fewer k-points, on the structure relaxed from parallel spins. With the full k-points, and relaxed only where that promised a gain, the best other state lies 0.1 meV per Mo lower. That is so slight that parallel spins are shown by convention. The gap depends on the order: in r²SCAN+U+rVV10 and on the same k-points, another state, with opposed spins and no net moment, has a gap that is 0.08 eV wider. The list leaves out further states, from +0.1 up.", "The electrons with a U may settle in several states, and this is the lowest that a search found in this cell.", "A U works against bonds between atoms of Mo or W, and favours moments in their place. In our tests the U stretched the Mo–Mo pairs of four halides 0.6 to 0.7 Å beyond their measured lengths, which r²SCAN alone missed by 0.2 to 0.3. It stretched two other crystals' by 0.2, and left several as they were. In this crystal, atoms of Mo or W have moments, and their polyhedra share edges or faces. Not all such neighbours really bond. But if these do, their moments, their couplings and the gap may be false, and a form with shorter bonds may be more stable. An oxide may also seem much more stable than it is: of 36 with such moments, the U lowered the energy above the hull in 28, and by over 100 meV per atom in 11.", "The gap in r²SCAN+U+rVV10 may be too narrow, but a U on Mo or W can also open a gap in a crystal that is really a metal."]}}